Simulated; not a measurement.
{"formula": "NbIrSe4", "space_group": "Cm", "property": "band gap under pressure", "method": {"name": "r²SCAN+rVV10, from cells of slightly less and more volume with the shape and atoms relaxed, at 0 K", "program": "dft", "known_error": "In our tests of r²SCAN on nine mostly stiff crystals without moments, the gap's dE/d ln V was on average 1.0 eV from the measured one and its dE/dP 7 meV per GPa, though a soft crystal's error per GPa can be many times that."}, "notes": ["The slopes leave out spin–orbit coupling, which can change them."], "caution": "Some of these results are doubtful; see the notes after them.", "values": {"gap_slope_with_pressure_meV_per_GPa": null, "gap_slope_with_log_volume_eV": null, "least_direct_gap_slope_with_log_volume_eV": null, "hydrostatic_bulk_modulus_GPa": null}, "structure": {"cell": {"a": 13.208, "b": 3.598, "c": 5.873, "beta": 109.68}, "sites": [["Ir", "2a", 0, 0, 0], ["Nb", "2a", 0.49, 0, 0.5967], ["Se", "2a", 0.1034, 0, 0.4494], ["Se", "2a", 0.3927, 0, 0.1084], ["Se", "2a", 0.6344, 0, 0.9905], ["Se", "2a", 0.8526, 0, 0.5953]], "relaxed_in": "r²SCAN+rVV10", "starting_structure": "a calculated one from the Alexandria database"}, "ground_state": {"method": "r²SCAN+rVV10", "program": "dft", "energy_above_hull_meV_per_atom": 10, "band_gap_eV": 0.36, "band_gap_with_spin_orbit_eV": 0.28, "magnetic_order": "none"}, "notes_on_the_results": {"notes": ["Under pressure the cell's shape doesn't follow smoothly, so the numbers that follow may be far off, and don't count as results. With 1% less and more volume (steps of 0.01 in ln V), and the shape and atoms relaxed, the pressure changes by +0.36 and −0.31 GPa, which is a bulk modulus of 33.1 GPa. Each 1% of volume changes a by 0.54%, b by 0.10% and c by 0.08%, and the angles too. The r²SCAN+rVV10 gap changes by −28 meV when squeezed and by +27 meV when stretched, so dE/d ln V is 2.79 eV and dE/dP is −84.2 meV per GPa. The least direct gap changes by −25 meV when squeezed and by +25 meV when stretched, so its dE/d ln V is 2.49 eV and its dE/dP is −75.1 meV per GPa.", "The remaining notes are on the crystal's structure and ground state.", "The crystal lies 10 meV per atom above another structure of this formula, one built by analogy with a form of NbIrTe₄, in space group Pmn2_1.", "In r²SCAN+rVV10, a gap as narrow as this crystal's is often half the real one, or less."]}, "run_times": {"this_property": ["r²SCAN+rVV10 relaxation in a fixed cell, 9 runs (6 atoms, 336 k-points): from 9 s (1 step) to 34 s (6 steps) on 16 vCPUs (Intel Xeon), summing to 3.0 min.", "r²SCAN+rVV10 single point with band energies, 3 runs (6 atoms, 200 k-points, bands at 68 k-points): 21 to 22 s each on 4 vCPUs (Intel Xeon), summing to 65 s.", "Together these used 52 vCPU-minutes."]}}